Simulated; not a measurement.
{"formula": "CoSbS", "space_group": "P2_13", "property": "spin–orbit splittings at the band edges", "method": {"name": "r²SCAN with spin–orbit coupling", "program": "dft", "known_error": "In our tests on 11 semiconductors with no atom heavier than tellurium, r²SCAN's split-off energies were typically 5% under the measured ones (in Carrier and Wei, arXiv:cond-mat/0403409), while its gaps are usually too narrow, and its spin splittings have had only one test against measurement (Sakano et al., arXiv:1205.3005)."}, "notes": ["The bands, and so the gap, were made self-consistent with spin–orbit coupling, with no atom moved.", "Coordinates of k are in the reciprocal axes of the conventional cell.", "The remaining notes are on the crystal's structure and ground state.", "A real form can lie above another if it is made at high pressure or temperature. DFT can also misrank two forms, as r²SCAN puts rutile above anatase, and hcp Co above bcc."], "caution": "The crystal's structure or ground state is in some doubt; see the notes after the results.", "values": {"r²SCAN_gap_without_the_coupling_eV": 0.81, "r²SCAN_gap_with_the_coupling_eV": 0.76, "valence_top_at": "near k = (0.33, 0, 0.31)", "conduction_bottom_at": "near k = (0.12, 0, 0)", "valence_spin_splitting_meV": 87, "conduction_spin_splitting_meV": 5}, "measured": ["Measured on CoSbS (Pbca): band gap 0.69 eV (undoped, from high-temperature resistivity, Arrhenius fit of resistivity).", "Measured on CoSbS (Pbca): band gap 0.69 eV (thermal gap from high-temperature resistivity, Arrhenius fit of resistivity).", "Measured on CoSbS (Pbca): band gap 0.69 eV (polycrystal, Arrhenius slope of the intrinsic resistivity above 700 K)."], "structure": {"cell": {"a": 5.832}, "sites": [["Co", "4a", 0.017, 0.017, 0.017], ["Sb", "4a", 0.3734, 0.3734, 0.3734], ["S", "4a", 0.6216, 0.6216, 0.6216]], "relaxed_in": "r²SCAN", "starting_structure": "a calculated one from the Materials Project"}, "ground_state": {"method": "r²SCAN", "program": "dft", "energy_above_hull_meV_per_atom": 21, "magnetic_order": "none"}, "notes_on_the_results": {"notes": ["Without the coupling, neither edge is a threefold level that lies clear of the other bands, so no split-off energy is given.", "Spins at the valence edge: the band's two branches lie 87 meV apart. The edge is a valley away from the k-points at which time reversal makes them meet, so it has no linear coefficient.", "Spins at the conduction edge: the band's two branches lie 4.7 meV apart. The edge lies 0.135 Å⁻¹ from Γ, where time reversal makes them meet, and 35 meV lower than the band there. That is more than the splitting, so the edge has been moved by something else, and no linear coefficient describes it.", "The remaining notes are on the crystal's structure and ground state.", "The crystal lies 21 meV per atom above another structure of this formula, a measured one (COD 9004094) in space group Pbca.", "Without spin–orbit coupling, a narrow gap in r²SCAN of a compound of Sb, Te, Hg or Tl can be too wide as well as too narrow."]}, "run_times": {"this_property": ["r²SCAN+SOC single point with band energies (12 atoms, 5×5×5 k-mesh, with a search for the band edges over many further k-points): 27 s on 16 vCPUs (AMD EPYC)."]}}